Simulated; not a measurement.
{"material": "amorphous In₅₅Zn₃₉Ga₆ oxide", "nominal_atomic_percent": {"Ga": 2.6, "In": 23.86, "O": 56.62, "Zn": 16.92}, "how_its_cells_were_made": "The learned potential PET-MAD-S 1.6 cooled 6 melts of about 98 atoms (starting temperature 2900 to 3200 K) at 64 to 71 K/ps, with its pressure corrected to DFT's, to 45% of their starting temperature, and then to 300 K in a few ps. VASP, in r²SCAN+rVV10 without spin, then relaxed each glass's atoms and volume at 0 K. Springs kept the hot anions from pairing. So fast a quench leaves more disorder than a real glass has, and the composition may really crystallise or unmix.", "cell": "Number 4 of 6. One cell's values scatter about the glass's.", "atoms_in_the_cell": {"Ga": 2, "In": 24, "O": 56, "Zn": 17}, "structure": {"method": "A learned potential's quench, last relaxed in r²SCAN+rVV10 by our DFT code.", "cubic_cell_side_angstrom": 10.982, "positions_angstrom": {"Ga": [[6.6, 3.19, 0.65], [6.99, 2.53, 3.64]], "In": [[9.78, 4.31, 3.51], [2.75, 9.91, 10.33], [1.81, 4.7, 9.0], [0.78, 1.83, 8.49], [7.86, 6.21, 10.14], [8.9, 8.46, 1.42], [4.61, 4.94, 6.48], [10.04, 5.12, 7.42], [1.72, 1.34, 2.49], [9.4, 7.52, 4.81], [6.99, 7.78, 7.14], [9.67, 1.91, 5.43], [4.8, 7.37, 4.28], [9.49, 3.58, 10.82], [1.15, 8.12, 7.21], [4.26, 7.29, 8.96], [6.98, 10.42, 4.46], [3.89, 10.33, 3.14], [1.72, 3.35, 5.45], [9.15, 10.4, 6.93], [0.75, 7.34, 10.26], [1.34, 4.95, 1.77], [4.0, 1.75, 8.09], [1.45, 0.09, 5.33]], "O": [[9.6, 7.39, 10.61], [10.87, 0.73, 1.83], [8.06, 2.11, 0.35], [9.44, 4.03, 5.65], [3.3, 0.25, 1.2], [6.36, 6.75, 8.91], [10.31, 10.7, 5.11], [4.88, 5.92, 2.63], [10.45, 9.12, 7.93], [0.61, 1.96, 4.39], [5.11, 9.44, 4.8], [9.26, 10.06, 0.08], [5.13, 2.55, 10.83], [8.34, 5.91, 3.66], [1.76, 10.06, 3.39], [3.75, 3.66, 4.93], [10.05, 1.31, 7.43], [2.18, 1.58, 6.82], [8.8, 2.42, 3.47], [4.32, 0.06, 9.35], [2.7, 3.29, 1.9], [8.63, 6.48, 6.59], [8.12, 10.24, 2.64], [2.02, 6.83, 2.53], [3.34, 6.48, 5.43], [2.75, 2.81, 9.33], [6.57, 3.48, 5.17], [7.18, 7.39, 1.05], [1.23, 0.24, 9.76], [1.11, 8.98, 0.53], [6.03, 6.38, 5.74], [4.63, 8.55, 2.45], [7.54, 4.75, 0.59], [10.18, 8.39, 3.01], [7.81, 0.85, 5.91], [8.9, 4.71, 9.12], [0.3, 7.18, 5.55], [10.33, 4.54, 1.52], [7.74, 9.53, 8.34], [0.49, 6.35, 8.43], [2.36, 9.55, 6.32], [6.07, 3.53, 2.4], [8.01, 8.93, 5.54], [5.15, 8.77, 7.75], [5.89, 1.03, 3.62], [6.36, 10.38, 0.11], [0.85, 3.93, 7.23], [2.3, 8.27, 9.0], [0.32, 3.28, 9.96], [3.55, 5.54, 8.18], [4.17, 8.15, 10.87], [5.03, 0.75, 6.55], [0.89, 4.69, 3.91], [2.01, 5.74, 10.91], [3.11, 1.06, 4.07], [5.37, 3.29, 7.6]], "Zn": [[3.27, 2.9, 0.13], [6.02, 10.05, 9.08], [7.97, 0.3, 0.91], [9.29, 9.02, 9.44], [6.6, 2.16, 6.67], [4.22, 9.92, 6.53], [1.7, 6.42, 4.49], [5.79, 8.71, 0.87], [7.61, 5.12, 5.44], [10.03, 10.62, 3.2], [1.1, 8.56, 2.45], [3.63, 7.08, 1.45], [6.87, 5.74, 2.23], [0.06, 10.78, 0.18], [4.57, 1.83, 4.99], [4.95, 0.68, 0.22], [4.27, 4.11, 3.06]]}}, "density": {"method": "The volume that VASP's r²SCAN+rVV10 gave after the learned potential's quench.", "known_error": "It was 4% from the measured density (root mean square) in 45 oxide glasses and dense films.", "g_per_cm3": 6.15}, "thermal_conductivity": {"method": "Calculated by the harmonic theory of Allen and Feldman, in r²SCAN+rVV10 without spin, by our plane-wave PAW DFT code. That relaxed the cell's atoms again at its volume, to 0.003 eV/Å, and found its force constants by perturbation theory, at 500 eV and Γ. They were interpolated to 4×4×4 wavevectors, with the long-ranged forces of the Born charges. A mode's diffusivity sums its couplings to the others by the heat flux, and we gave that sum's delta function a Gaussian's standard deviation of 0.96 meV, which is four spacings of the lower half of the modes. The modes have Bose–Einstein statistics, and the structure is frozen at every temperature. Anharmonicity, the long free paths of sound waves, any electrons' heat and a film's interfaces are left out.", "known_error": "It usually reads low, and it failed its check on films. For about 55 bulk oxide glasses at room temperature, it gave a median 0.8 of the measured value, and 0.65 to 1.1 for eight in ten. About a quarter of those were measured as diffusivities, which we multiplied by our own heat capacities. For 19 oxide and nitride films the median was 0.8 too, but that range was 0.5 to 1.6, and it predicted the changes between one laboratory's films no better than assuming none. In–Zn and In–Ga–Zn oxides read 0.45 to 0.75, and no oxide of Hf or Zr could be checked. Other temperatures are nearly unchecked, and the cold values can be much lower still, as Si₃N₄'s was at 100 K.", "at_300_k_w_per_m_k": 0.732, "along_x_y_and_z_at_300_k_w_per_m_k": [0.772, 0.683, 0.74], "by_temperature_w_per_m_k": {"100 K": 0.436, "150 K": 0.557, "200 K": 0.639, "250 K": 0.694, "300 K": 0.732, "400 K": 0.777, "500 K": 0.801, "600 K": 0.815}}, "dielectric_response": {"method": "Perturbation theory in r²SCAN+rVV10 by our DFT code, on a shifted 2×2×2 mesh, with the ions' part from the harmonic modes at Γ. One soft mode can dominate that part in a cell.", "known_error": "These weren't themselves checked against measurements. In 356 oxide cells both constants were a median 2% above those of a method in VASP, whose static constant erred by about 25% against measured oxides. That one was 1.6 to 1.8 times too high for five of nine films with much La or Zr, and only 0.4 to 0.6 of the four highest measured constants, those of Nb₂O₅, SrTa₂O₆, LaLuO₃ and a bismuth borate.", "electronic_dielectric_constant": 4.34, "static_dielectric_constant": 12.1, "mean_born_charges_e": {"Ga": 2.73, "In": 3.17, "O": -2.09, "Zn": 2.09}}, "run_times": ["r²SCAN+rVV10 relaxation, perturbation theory with a field and Allen–Feldman sums in our DFT code (99 atoms): 862 s on 16 vCPUs (AMD EPYC)."]}